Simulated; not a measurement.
{"formula": "Ag2CdSiTeSe3", "space_group": "Cm", "property": "point defect", "of": {"defect": "Ni on Cd's site"}, "method": {"name": "HSE06 supercell at one k-point, with the atoms held where r²SCAN+rVV10 left them after a search in PBEsol, and corrected for its size", "program": "VASP 6.6.1, with our DFT code for the band gap and the permittivities, and pydefect 0.10.1 for the correction", "known_error": "Twelve levels of V to Ni in five semiconductors, none an oxide or halide, lay 0.2 eV too near the valence band on average and up to 0.75."}, "notes": ["Charges from +2 to −2 were calculated, in a supercell of 48 atoms whose images lie 11.1 Å apart. There, at one mean-value k-point, away from Γ, VASP relaxed 24 defect structures with PBEsol, and then, with r²SCAN+rVV10, the best at each charge that the defect held. A relaxation stops, often at its first step in the second functional, once it is predicted to gain under 4 meV more in the first or 8 meV in the second, and that gain is counted. One that runs out of steps may have up to 50 meV left. The size correction (after Kumagai and Oba) uses a static permittivity of 9.7 to 11.2 by axis.", "Where Ni has a partly filled d or f shell, its levels are less sure, since its structures and spins come from semilocal functionals, and a hybrid too can misplace such a shell.", "An electron that might trap itself beside it wasn't sought. Only the nearest neighbours are listed, so longer bonds may be left out.", "The remaining notes are on the crystal's structure and ground state.", "r²SCAN+rVV10 puts Cu's and Ag's filled d levels too high, so such a compound's gap is typically 0.6 to 1.1 eV too narrow, and can close."], "structure": {"cell": {"a": 8.453, "b": 8.272, "c": 7.328, "beta": 124.04}, "sites": [["Ag", "4b", 0, 0.2284, 0], ["Cd", "2a", 0.4725, 0, 0.4823], ["Si", "2a", 0.965, 0, 0.4795], ["Te", "2a", 0.3234, 0, 0.7419], ["Se", "2a", 0.8543, 0, 0.7006], ["Se", "4b", 0.3675, 0.2787, 0.2518]], "relaxed_in": "r²SCAN+rVV10", "starting_structure": "a calculated one from the Open Quantum Materials Database"}, "values": {"host_band_gap_eV": 1.21, "stable_charges": [0, -1], "transition_levels": [{"charges": "0/-1", "above_valence_band_eV": 0.71, "below_conduction_band_eV": 0.5}]}, "ground_state": {"method": "r²SCAN+rVV10", "program": "our DFT code", "energy_above_hull_meV_per_atom": 62, "magnetic_order": "none"}, "notes_on_the_results": {"notes": ["VASP then ran HSE06 on three of the defect's structures and on the perfect cell, with the atoms held. Those are the states that were stable in r²SCAN or might become so, with any other spin that lay lowest in PBEsol but that neither of the two could hold, and the hybrid hasn't tested any other charge. The valence-band top is the perfect cell's highest level, moved by r²SCAN's step from its k-point to the true top, and the gap of 1.2 eV is HSE06's by our DFT code. These values leave out spin–orbit coupling, which hardly changes the ground state's gap.", "As the Fermi level rises through the gap, the defect's charge goes from 0 to −1. (0/−1) lies 0.71 eV above the valence-band top and 0.50 eV below the conduction-band bottom. No positive state was found to be stable in the gap (though the crossing (+1/0) lies only 0.16 eV inside the valence band).", "Counting from the valence-band top, the study from r²SCAN+rVV10's energies, in the same gap, has (0/−1) at 0.81 eV.", "At a charge of 0, with two unpaired electrons and 83% of the atoms' spin on one Ni, it has 3 Se at 2.42 to 2.47 Å and 1 Te at 2.56 Å, where Cd had 3 Se at 2.69 Å and 1 Te at 2.81 Å. At a charge of −1, with one unpaired electron and 95% of the atoms' spin on one Ni, it has 3 Se at 2.43 Å and 1 Te at 2.57 Å, where Cd had 3 Se at 2.69 Å and 1 Te at 2.81 Å."]}, "run_times": {"this_property": ["Our DFT code, r²SCAN single point, 2 runs (8 atoms): 11 s (45 k-points) and 22 s (180 k-points) on 4 vCPUs (AMD EPYC).", "Our DFT code, r²SCAN single point with band energies (8 atoms, 120 k-points, bands at 195 k-points): 22 s on 16 vCPUs (AMD EPYC).", "Our DFT code, r²SCAN single point with band energies, 2 runs (8 atoms, 120 k-points, bands at 15 k-points): 28 to 32 s each on 4 vCPUs (Intel Xeon).", "Our DFT code, HSE06 single point with band energies (8 atoms, 75 k-points, bands at 1 k-point): 80 s on 16 vCPUs (AMD EPYC).", "Our DFT code, r²SCAN single point with band energies (8 atoms, 100 k-points, bands at 4 k-points): 17 s on 4 vCPUs (AMD EPYC).", "Our DFT code, r²SCAN DFPT Γ-point phonons, permittivity and Born charges with their ground state (8 atoms, 180 k-points, further k-points of its own for the field's response): 2.6 min on 16 vCPUs (AMD EPYC).", "pydefect, finite-size charge corrections, 25 runs: 2 to 3 s each on 4 vCPUs, summing to 59 s.", "Its runs, timed or not, include those on the perfect crystal, and the semilocal search for the defect's structures."]}}